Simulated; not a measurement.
{"formula": "CuGaOS", "space_group": "P2_1/c", "property": "point defect", "of": {"defect": "O on S's site"}, "method": {"name": "r²SCAN supercell at one k-point, searched from several starting structures in PBEsol, corrected for its size, and set against HSE06's band edges", "program": "VASP 6.6.1, with our DFT code for the band edges and the permittivity, and pydefect 0.10.1 for the correction"}, "notes": ["Charges from +2 to −2 were calculated, in a supercell of 64 atoms whose images lie 10.5 Å apart. There, at one mean-value k-point, away from Γ, VASP relaxed 17 defect structures with PBEsol, and then, with r²SCAN, the best at each charge that the defect held. A relaxation stops, often at its first step in the second functional, once it is predicted to gain under 4 meV more in the first or 8 meV in the second, and that gain is counted. One that runs out of steps may have up to 50 meV left. The size correction (after Kumagai and Oba) uses a static permittivity of 8.4 to 11.0 by axis, from our DFT code's perturbation theory with r²SCAN. That functional gives this crystal a direct gap of only 0.44 eV, so the permittivity is a rough one, from a coarse k-mesh that avoids the points of high symmetry.", "An electron that might trap itself beside it wasn't sought. Only the nearest neighbours are listed, so longer bonds may be left out.", "The remaining notes are on the crystal's structure and ground state.", "r²SCAN puts Cu's and Ag's filled d levels too high, so such a compound's gap is typically 0.6 to 1.1 eV too narrow, and can close."], "caution": "Some of these results are doubtful; see the notes after them.", "structure": {"cell": {"a": 8.685, "b": 5.255, "c": 5.884, "beta": 86.36}, "sites": [["Cu", "4e", 0.0231, 0.2452, 0.4938], ["Ga", "4e", 0.3911, 0.0846, 0.6725], ["O", "4e", 0.468, 0.1907, 0.3785], ["S", "4e", 0.1461, 0.5139, 0.2384]], "relaxed_in": "r²SCAN", "starting_structure": "a calculated one from the Open Quantum Materials Database"}, "values": {"host_band_gap_eV": 1.34, "stable_charges": [0], "transition_levels": [], "formation_energy_with_fermi_level_at_valence_band_top_eV": {"0": 1.26}, "formation_energy_with_fermi_level_in_mid_gap_eV": 1.26, "growth_for_these_energies": {"favours_the_defect": "most", "chemical_potentials_from_elements_at_0_K_eV": {"O": -2.47, "S": -0.67}, "in_equilibrium_with": ["the phases into which the crystal would decompose, in its place", "elemental Cu", "solid Cu₃S₂ (structure by analogy)", "solid Ga₂O₃ from the Materials Project", "solid CuGaS₂ from the Materials Project"]}}, "ground_state": {"method": "r²SCAN", "program": "our DFT code", "energy_above_hull_meV_per_atom": 90, "magnetic_order": "none"}, "notes_on_the_results": {"notes": ["Aligned by the mean electrostatic potential, HSE06's valence-band top lies 0.66 eV below r²SCAN's, and its conduction-band bottom 0.23 eV above r²SCAN's, whose gap is 0.45 eV with the supercell's settings. Unless it is said below, a deep level stays put while those edges move, so its depth changes by that edge's shift.", "The defect is neutral at every Fermi level, with no level in the gap.", "At a charge of 0, it has 1 Ga at 1.78 Å and 2 Cu at 1.99 Å, where S had 1 Ga at 2.20 Å and 4 Cu at 2.28 to 2.44 Å (of which 2 Cu are now 3.02 Å away).", "These energies put the crystal 90 meV per atom above its competing phases of other formulas, so it is taken as level with them, which narrows the chemical potentials' range or fixes them.", "O₂ is taken as no richer than at 1000 K and 1 bar, and all else is at 0 K. No growth is in equilibrium with so unstable a crystal. Its own atoms' chemical potentials are on average 0.09 eV higher than those that are used, and one element's may be many times that, which would shift the formation energies, but not the levels."], "on_the_method": {"known_error": "This sort of defect wasn't checked systematically, but donors' levels deeper than 0.1 eV were 0.4 eV from measured ones on average, and anion vacancies' 0.6 eV; formation energies were 0.5 eV off for Schottky and Frenkel pairs, nearly all in halides, and a like calculation of neutral oxygen vacancies was 0.8 eV off."}}, "run_times": {"this_property": ["Our DFT code, r²SCAN single point (16 atoms, 36 k-points): 6 s on 4 vCPUs (AMD EPYC 9R45).", "Our DFT code, HSE06 single point (16 atoms, 75 k-points): 1.7 min on 16 vCPUs (Intel Xeon).", "Our DFT code, r²SCAN single point with band energies (16 atoms, 80 k-points, bands at 4 k-points): 20 s on 4 vCPUs (Intel Xeon).", "Our DFT code, r²SCAN DFPT permittivity and Born charges with their ground state (16 atoms, 32 k-points): 90 s on 16 vCPUs (AMD EPYC).", "Our DFT code, r²SCAN DFPT Γ-point phonons with their ground state (16 atoms, 32 k-points): 19 min on 16 vCPUs (Intel Xeon).", "pydefect, finite-size charge corrections, 14 runs: 2 to 5 s each on 4 vCPUs (AMD EPYC), summing to 46 s.", "Its runs, timed or not, include those on the perfect crystal, and any on an element, but not those behind its hull of competing phases."]}}